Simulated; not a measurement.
{"formula": "Zr3Ni2Ru", "space_group": "P4/mmm", "property": "optical response and colour of a metal", "method": {"name": "r²SCAN", "program": "dft", "known_error": "In our tests on 21 metals, its reflectance near 633 nm missed the measured one by 4 percentage points in the median, but by 19 to 28 in copper, TiN and AuAl₂, and in an earlier test by 38 in VN."}, "notes": ["The spectrum is that of independent particles, without local fields or spin–orbit coupling. The free electrons' damping isn't calculated, but taken as 0.1 eV. The transitions between bands are smeared by 0.1 eV, and their lifetimes, which would smooth peaks and dips, are left out.", "A reflectance is a flat surface's at normal incidence, and the colour is that of its mirror reflection in daylight. They and ε are means over polarisations. The film is free-standing and has that mean ε, and the sunlight is AM1.5G. The sphere is far smaller than the wavelength, and a value for a range is a mean over photon energy. The dip is the lowest clear local minimum from 390 to 750 nm, and its place is only rough.", "The lowest plasmon is taken as the first energy at which ε₁ rises through zero with an ε₂ under 2, or under 5 if that zero is sharp. The strongest peak of energy loss can lie far higher. Over 8 eV ε₁ often grazes zero, so the plasmon can be many eV wide, and another zero could have counted. Its energy hasn't been tested against measurement."], "values": {"unscreened_plasma_energy_of_free_electrons_eV": 4.43, "least_unscreened_plasma_energy_over_polarisations_eV": 3.85, "polarisation_of_plasmon_and_onset": "across c", "lowest_plasmon_eV": 12.84, "interband_onset_eV": null, "reflectance_percent": {"450 nm": 44, "550 nm": 46, "633 nm": 51, "650 nm": 53}, "permittivity_at_633_nm": {"ε1": -1.5, "ε2": 15}, "dip_in_reflectance": {"wavelength_nm": 440, "reflectance_percent": 44}, "interband_ε2": {"0.5 eV": 83, "0.75 eV": 45, "1 eV": 34, "1.25 eV": 28, "1.5 eV": 24, "2 eV": 15, "3 eV": 16, "5 eV": 12}, "plasmonic_quality_−ε1/ε2_at_633_nm": 0.1, "colour_CIELAB": {"L*": 74, "a*": 3, "b*": 3, "C*": 4}, "sunlight_absorbed_by_an_opaque_piece_percent": 42, "daylight_through_a_10_nm_film_percent": 30, "width_of_hyperbolic_range_eV": 0.0, "absorption_of_a_small_sphere_in_water_um2_per_um3": {"400 to 700 nm": 14, "700 to 1350 nm": 5.5}, "mean_interband_ε2_from_800_to_2500_nm": 38}, "structure": {"cell": {"a": 3.2, "c": 9.772}, "sites": [["Zr", "1a", 0, 0, 0], ["Zr", "2g", 0, 0, 0.3301], ["Ni", "2h", 0.5, 0.5, 0.1748], ["Ru", "1d", 0.5, 0.5, 0.5]], "relaxed_in": "r²SCAN", "starting_structure": "a calculated one from the Alexandria database"}, "ground_state": {"method": "r²SCAN", "program": "dft", "energy_above_hull_meV_per_atom": 102, "magnetic_order": "none"}, "notes_on_the_results": {"notes": ["The free electrons' plasma energy is 4.43 eV (4.7 across c and 3.8 along c). The plasmon is given for light polarised across c, where the crystal conducts best. That polarisation's ε₁ first rises through zero at 2.08 eV, but with an ε₂ of 15 that is too damped to count as a plasmon. The lowest zero that is sharp, or has little loss, is the plasmon at 12.84 eV.", "Up to 8 eV, the mean ε₂ of the transitions between bands has a local peak of 18 at 3.4 eV. For light polarised across c, the ε₂ of the transitions between bands is already over 1 at 0.3 eV, the lowest energy that is looked at, so no onset is given. A clear window, in which it stays under 1 just above the plasmon, is looked for only where the plasmon lies under 5 eV.", "The absorption of a small sphere of it in water has no strong, clear peak between 0.5 and 5 eV, but rises to 43 μm² per μm³ by 5 eV. The sphere's plasmon needs ε₁ near −3.5 and a small ε₂.", "From 2.02 eV to 2.08 eV, ε₁ is negative for one polarisation and positive for another. But to count as hyperbolic it has to be larger in size than ε₂ in both, and no such range is 0.05 eV wide. Within that stretch it comes nearest at 2.04 eV, where ε is −0.50 + 15i across c and 0.60 + 15i along c."]}, "run_times": {"this_property": ["r²SCAN single point with independent-particle optics (6 atoms, 588 k-points, 147-point k-mesh for the optics, 107 bands, k·p interpolation between the k-points): 47 s on 4 vCPUs (Intel Xeon)."]}}